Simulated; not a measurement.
{"material": "amorphous La₈₈Ti₁₂ oxide", "nominal_atomic_percent": {"La": 34.38, "O": 60.94, "Ti": 4.69}, "how_its_cells_were_made": "The learned potential PET-MAD-S 1.6 cooled 6 melts of about 99 atoms (starting temperature 3500 to 4000 K) at 78 to 89 K/ps, with its pressure corrected to DFT's, to 45% of their starting temperature, and then to 300 K in a few ps. VASP, in r²SCAN+rVV10 without spin, then relaxed each glass's atoms and volume at 0 K. Springs kept the hot anions from pairing. So fast a quench leaves more disorder than a real glass has, and the composition may really crystallise or unmix.", "cell": "Number 4 of 6. One cell's values scatter about the glass's.", "atoms_in_the_cell": {"La": 34, "O": 61, "Ti": 5}, "structure": {"method": "A learned potential's quench, last relaxed in r²SCAN+rVV10 by our DFT code.", "cubic_cell_side_angstrom": 11.732, "positions_angstrom": {"La": [[1.61, 1.16, 2.69], [1.3, 5.53, 2.6], [6.9, 0.31, 9.91], [3.56, 3.58, 4.87], [1.99, 0.74, 7.38], [10.79, 3.3, 4.56], [9.35, 11.63, 6.06], [4.98, 5.71, 8.09], [10.76, 6.13, 10.74], [0.46, 9.14, 8.78], [8.78, 4.46, 7.48], [0.51, 8.95, 1.48], [6.64, 6.54, 5.04], [10.42, 1.37, 8.99], [3.2, 11.62, 11.09], [3.71, 9.23, 2.98], [0.83, 4.49, 7.79], [5.63, 8.9, 11.55], [7.98, 8.26, 8.13], [7.14, 3.08, 3.63], [2.83, 6.77, 10.65], [6.16, 0.19, 1.89], [9.14, 9.36, 11.42], [6.37, 2.02, 6.83], [4.87, 5.99, 2.11], [9.14, 5.92, 2.16], [4.2, 9.4, 8.07], [2.64, 7.29, 5.79], [10.44, 7.18, 5.3], [4.88, 3.11, 0.56], [0.79, 10.24, 5.07], [9.41, 2.73, 0.61], [1.44, 3.45, 11.31], [7.64, 9.47, 3.66]], "O": [[10.39, 10.55, 1.32], [5.32, 1.0, 11.53], [10.38, 7.58, 0.92], [2.27, 10.67, 8.8], [5.72, 7.96, 3.31], [0.92, 8.05, 11.02], [0.46, 8.29, 6.4], [7.58, 7.4, 11.66], [1.16, 11.16, 0.48], [3.55, 4.39, 9.61], [7.54, 9.77, 9.8], [1.67, 10.62, 3.0], [0.39, 2.3, 7.43], [6.14, 4.42, 6.24], [11.54, 1.75, 10.99], [11.46, 4.58, 0.76], [7.09, 2.37, 1.43], [10.38, 9.96, 3.96], [8.64, 4.9, 11.58], [1.4, 3.42, 3.77], [10.82, 4.99, 6.37], [10.9, 10.83, 10.29], [10.95, 5.62, 3.67], [8.48, 6.57, 6.53], [9.95, 7.98, 9.3], [8.47, 0.17, 3.47], [2.79, 5.18, 6.62], [5.06, 7.46, 6.62], [11.0, 1.19, 1.8], [2.5, 7.76, 8.33], [8.2, 9.64, 6.1], [9.3, 3.54, 2.84], [7.32, 10.09, 1.21], [2.67, 1.72, 9.58], [4.81, 3.54, 2.82], [3.77, 2.62, 7.2], [5.42, 1.53, 4.8], [8.62, 7.46, 3.83], [5.38, 10.74, 3.92], [3.23, 9.92, 5.57], [7.33, 5.82, 9.02], [8.88, 0.87, 10.99], [11.19, 0.71, 4.37], [5.68, 5.26, 11.58], [4.91, 10.47, 10.0], [0.99, 5.35, 9.92], [4.35, 10.56, 1.23], [8.26, 0.89, 7.96], [3.41, 5.84, 3.93], [7.0, 5.31, 3.1], [11.39, 11.19, 7.18], [3.73, 7.8, 0.96], [8.66, 2.66, 5.72], [2.8, 5.0, 0.79], [5.03, 7.56, 9.62], [1.36, 7.89, 3.52], [5.8, 2.51, 9.11], [2.79, 1.91, 0.85], [10.26, 3.84, 9.11], [4.96, 11.65, 6.96], [2.77, 0.85, 4.98]], "Ti": [[7.23, 5.82, 10.88], [11.29, 0.07, 0.07], [3.99, 2.77, 8.96], [4.39, 11.63, 5.23], [10.2, 11.59, 3.0]]}}, "density": {"method": "The volume that VASP's r²SCAN+rVV10 gave after the learned potential's quench.", "known_error": "It was 4% from the measured density (root mean square) in 45 oxide glasses and dense films.", "g_per_cm3": 6.11}, "thermal_conductivity": {"method": "Calculated by the harmonic theory of Allen and Feldman, in r²SCAN+rVV10 without spin, by our plane-wave PAW DFT code. That relaxed the cell's atoms again at its volume, to 0.003 eV/Å, and found its force constants by perturbation theory, at 500 eV and Γ. They were interpolated to 4×4×4 wavevectors, with the long-ranged forces of the Born charges. A mode's diffusivity sums its couplings to the others by the heat flux, and we gave that sum's delta function a Gaussian's standard deviation of 0.82 meV, which is four spacings of the lower half of the modes. The modes have Bose–Einstein statistics, and the structure is frozen at every temperature. Anharmonicity, the long free paths of sound waves, any electrons' heat and a film's interfaces are left out.", "known_error": "It usually reads low, and it failed its check on films. For about 55 bulk oxide glasses at room temperature, it gave a median 0.8 of the measured value, and 0.65 to 1.1 for eight in ten. About a quarter of those were measured as diffusivities, which we multiplied by our own heat capacities. For 19 oxide and nitride films the median was 0.8 too, but that range was 0.5 to 1.6, and it predicted the changes between one laboratory's films no better than assuming none. In–Zn and In–Ga–Zn oxides read 0.45 to 0.75, and no oxide of Hf or Zr could be checked. Other temperatures are nearly unchecked, and the cold values can be much lower still, as Si₃N₄'s was at 100 K.", "at_300_k_w_per_m_k": 0.761, "along_x_y_and_z_at_300_k_w_per_m_k": [0.752, 0.78, 0.752], "by_temperature_w_per_m_k": {"100 K": 0.448, "150 K": 0.584, "200 K": 0.67, "250 K": 0.725, "300 K": 0.761, "400 K": 0.803, "500 K": 0.825, "600 K": 0.837}}, "dielectric_response": {"method": "Perturbation theory in r²SCAN+rVV10 by our DFT code, on a shifted 2×2×2 mesh, with the ions' part from the harmonic modes at Γ. One soft mode can dominate that part in a cell.", "known_error": "These weren't themselves checked against measurements. In 356 oxide cells both constants were a median 2% above those of a method in VASP, whose static constant erred by about 25% against measured oxides. That one was 1.6 to 1.8 times too high for five of nine films with much La or Zr, and only 0.4 to 0.6 of the four highest measured constants, those of Nb₂O₅, SrTa₂O₆, LaLuO₃ and a bismuth borate.", "electronic_dielectric_constant": 4.39, "static_dielectric_constant": 24.8, "mean_born_charges_e": {"La": 4.1, "O": -2.61, "Ti": 4.0}}, "run_times": ["r²SCAN+rVV10 relaxation, perturbation theory with a field and Allen–Feldman sums in our DFT code (100 atoms): 736 s on 16 vCPUs (AMD EPYC)."]}